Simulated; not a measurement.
{"formula": "LiCaVF6", "space_group": "P312", "property": "effective masses", "method": {"name": "r²SCAN+U without spin–orbit coupling or phonons, as the bare bands' conductivity masses, averaged over each edge's carriers at 300 K", "program": "The DFT code and BoltzTraP2 26.3.1"}, "notes": ["A carrier's mass is the harmonic mean over directions.", "The distance to the next band is the least at one k-point, among the states within 0.1 eV of the edge.", "A density-of-states mass is that of one band with both spins which would hold as many carriers.", "The moments are held in their order, which a real crystal may have lost at 300 K. Another order, even of nearly the same energy, can halve or double a heavy mass.", "Values are capped at 50 mₑ. A heavier mass is only rough, and the interpolation's noise can make it far too light.", "These masses can depend strongly on the U, and with the same U two codes differed by a quarter in one of our tests. Real carriers in such a crystal may hop as small polarons, which are left out.", "The remaining notes are on the crystal's structure and ground state.", "In our tests on five chlorides and bromides, the gap in r²SCAN with a U was up to 1.5 eV too narrow. We have tested no fluoride, whose gap may be several eV too narrow.", "r²SCAN+U can choose the wrong magnetic order, or give one to a crystal that really has none."], "caution": "Some of these results are doubtful; see the notes after them.", "structure": {"cell": {"a": 5.126, "c": 4.901}, "sites": [["Li", "1a", 0, 0, 0], ["Ca", "1d", "1/3", "2/3", 0.5], ["V", "1e", "2/3", "1/3", 0], ["F", "6l", 0.3447, 0.026, 0.7794]], "relaxed_in": "r²SCAN+U (U = 1 eV on V)", "starting_structure": "a calculated one from the Alexandria database"}, "values": {"electron_mass_mₑ": "over 50", "electron_masses_by_direction_mₑ": {"in the ab plane": "over 50", "along c": 29}, "electron_density_of_states_mass_mₑ": 18, "effective_density_of_conduction_states_at_300_K_per_cm3": 2e+21, "conduction_bottom_at": "Γ", "distance_to_the_next_conduction_band_of_its_spin_eV": 2.17, "distance_to_the_conduction_bottom_of_the_other_spin_eV": 1.23, "hole_mass_mₑ": 47, "hole_masses_by_direction_mₑ": {"in the ab plane": "over 50", "along c": 34}, "hole_density_of_states_mass_mₑ": 22, "effective_density_of_valence_states_at_300_K_per_cm3": 2.5e+21, "valence_top_at": "M", "distance_to_the_next_valence_band_of_its_spin_eV": 0.0, "distance_to_the_valence_top_of_the_other_spin_eV": "over 3"}, "ground_state": {"method": "r²SCAN+U", "program": "dft", "energy_above_hull_meV_per_atom": 0, "magnetic_order": "ferromagnetic", "kind_of_order_is_decided_in_this_method": false}, "notes_on_the_results": {"notes": ["Electrons, whose edge lies at Γ: 250 mₑ in the ab plane and 29.1 along c, with a harmonic mean of 71. Their density-of-states mass, that of one band with both spins which would hold as many carriers as all their valleys do, is 18.5 mₑ. At the edge's own wavevector, the next band of its spin lies 2.35 eV higher. Among the states within 0.1 eV of the edge, that vertical distance falls to about 2.17 eV. The other spin's edge lies about 1.23 eV higher.", "Holes, whose edge lies at M: 56 mₑ in the ab plane and 34.5 along c, with a harmonic mean of 46.6. Their density-of-states mass, that of one band with both spins which would hold as many carriers as all their valleys do, is 21.6 mₑ. At the edge's own wavevector, the next band of its spin lies 0.12 eV lower. Among the states within 0.1 eV of the edge, that vertical distance falls to zero. The other spin's edge lies about 3.53 eV lower.", "The gap of these bands, 1.88 eV, is well under HSE06's, 3.71, but HSE06 can overstate the gaps of such compounds, so either may be the nearer.", "The remaining notes are on the crystal's structure and ground state.", "The magnetic order is undecided, since the lowest states are too close to rank with confidence.", "The gap depends on the order: in r²SCAN+U and on the same k-points, another state, with opposed spins and no net moment, has a gap that is 0.07 eV wider."], "on_the_method": {"known_error": "We have no test on magnets or on bands as narrow as its electrons' and holes', whose masses depend strongly on the functional and the U, and whose real carriers often hop as small polarons."}}, "run_times": {"this_property": ["r²SCAN+U single point with band energies, 4 runs (9 atoms, 8×8×8 k-mesh, spin-polarised): from 8 s (bands at 70 k-points) to 43 s (bands at 320 k-points) on 16 vCPUs (AMD EPYC), summing to 81 s.", "BoltzTraP2, band interpolation and Boltzmann transport (9 atoms, 3 bands, 70 irreducible k-points): 4 s on 4 vCPUs (Intel Xeon).", "Together these used 22 vCPU-minutes."]}}